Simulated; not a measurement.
{"formula": "La6SbO12", "space_group": "R-3", "property": "magnetic moments under pressure", "method": {"name": "r²SCAN, from cells of slightly less and more volume with the shape and atoms relaxed, at 0 K", "program": "dft", "known_error": "In our tests of r²SCAN on three strongly magnetic metals, the net moment's fall with pressure was within 12% of the measured one in two of them, but three times too small in YFe₂, and in 29 crystals whose d ln m/d ln V was 1 or more, another meta-GGA found no magnetic order in half, and typically differed by a factor of two in the rest."}, "notes": ["The values leave out spin–orbit coupling.", "The remaining notes are on the crystal's structure and ground state.", "r²SCAN can give a metal moments that are too large, or that the real one lacks, and can choose the wrong order."], "caution": "Some of these results are doubtful; see the notes after them.", "structure": {"cell": {"a": 10.362, "c": 9.907}, "sites": [["La", "18f", 0.051, 0.2581, 0.6534], ["Sb", "3a", 0, 0, 0], ["O", "18f", 0.0383, 0.2275, 0.4043], ["O", "18f", 0.0419, 0.1835, 0.8929]], "relaxed_in": "r²SCAN", "starting_structure": "a calculated one from the Alexandria database"}, "values": {"log_moment_slope_with_log_volume": 0.25, "hydrostatic_bulk_modulus_GPa": 130}, "ground_state": {"method": "r²SCAN", "program": "dft", "energy_above_hull_meV_per_atom": 49, "magnetic_order": "ferromagnetic"}, "notes_on_the_results": {"notes": ["With 2% less and more volume (steps of 0.02 in ln V), and the shape and atoms relaxed, in the same magnetic order, the pressure changes by +2.74 and −2.47 GPa, which is a bulk modulus of 130 GPa. Each 1% of volume changes a by 0.34% and c by 0.32%.", "The integral of the spin density's size, which is 0.06 μB per atom, changes by −0.50% when squeezed and by +0.52% when stretched, so d ln m/d ln V is 0.25. The net moment doesn't change.", "Its elastic constants didn't settle whether the structure is mechanically stable, and these results are for it with its symmetry kept.", "The remaining notes are on the crystal's structure and ground state.", "The ground state's Fermi level lies less than 0.1 eV below a gap of about 4.1 eV, with 1 hole between them for every 19 atoms. The crystal's carriers and moments are those of holes in its anions' p bands. A functional without exact exchange spreads such holes too far, and so can a hybrid on the same symmetric structure. A real crystal would probably trap them, on single anions or in bonds between two, and not be a magnetic metal."]}, "run_times": {"this_property": ["r²SCAN relaxation in a fixed cell, 5 runs (19 atoms, 320 k-points, spin-polarised): from 27 s (2 steps) to 59 s (4 steps) on 16 vCPUs (AMD EPYC), summing to 3.7 min."]}}